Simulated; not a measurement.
{"series": "Core levels after adsorption of SiH4 on bare HfO₂", "what_changes": "its form and face", "about": "These values are gathered from the members' own records, and the series may have further members that aren't given here. A pair of members is compared in the methods that have both. The methods disagree on it if two put it in opposite orders, each by more than any stated margin, and it's otherwise too close to tell if one is within that margin. Signs are counted likewise. A percentage is null where the mean size is within the margin. Agreement between methods doesn't show that they're right.", "quantities": [{"quantity": "Si 2p3/2 binding energy from the clean face's vacuum level, in eV", "methods_and_checks": ["Plane-wave PAW DFT in VASP 6.6.1, as the difference of total energies with and without a core hole, corrected on a surface for the hole's periodic images. Each functional takes the same structure, which r²SCAN+rVV10 in our DFT code relaxed, mostly from a learned potential's proposal. Each element's binding energies are tied to one measured line, so the functionals' agreement on their size shows little, and it's their changes between members that test them. The runs have a frozen core, and on our test molecules r²SCAN's 2p shifts of Al, Si, P and S were on average 6 to 7% larger than all-electron PySCF's, by up to 0.6 eV, and some metals' were off by as large a share or more. A small shift whose initial- and final-state parts nearly cancel can be off by a larger one. A member with unlike atoms of an element gives the sort that its note names. Unless the quantity names an element, that atom can be of another element from one member to the next, as the one that binds comes first. Outside metals each face has its own zero, its vacuum level, so a change of binding energy between faces includes that of their potentials, and spectra wouldn't show it as it stands. Members can differ in their site and coverage, and their own records have the known errors."], "members": [{"member": "bare monoclinic HfO₂(-111)", "note": "2p3/2 of Si in SiH4, bonded to 4 H, and to O of the surface; its sort is unchecked against measurements", "r²SCAN": 105.77, "HSE06": 105.84, "PBEsol": 105.68}, {"member": "bare monoclinic HfO₂(001)", "note": "2p3/2 of Si in SiH4, bonded to 4 H, and to O and Hf of the surface; its sort is unchecked against measurements", "r²SCAN": 107.28, "HSE06": 107.39, "PBEsol": 107.14}], "agreement": {"margin": 0.1, "all methods": {"on_each_member's_sign": {"agree": 2, "disagree": 0}, "on_each_pair's_order": {"agree": 1, "disagree": 0}}, "HSE06 against r²SCAN": {"on_each_member's_sign": {"agree": 2, "disagree": 0}, "on_each_pair's_order": {"agree": 1, "disagree": 0}, "mean_difference": 0.09, "mean_absolute_difference_as_percent_of_the_mean_size": 0.1, "mean_absolute_difference_in_changes_between_members_as_percent_of_their_mean_size": 2.6}, "PBEsol against r²SCAN": {"on_each_member's_sign": {"agree": 2, "disagree": 0}, "on_each_pair's_order": {"agree": 1, "disagree": 0}, "mean_difference": -0.115, "mean_absolute_difference_as_percent_of_the_mean_size": 0.1, "mean_absolute_difference_in_changes_between_members_as_percent_of_their_mean_size": 3.3}}}, {"quantity": "shift from free SiH4's Si bonded to 4 H, in eV", "methods_and_checks": ["Plane-wave PAW DFT in VASP 6.6.1, as the difference of total energies with and without a core hole, corrected on a surface for the hole's periodic images. Each functional takes the same structure, which r²SCAN+rVV10 in our DFT code relaxed, mostly from a learned potential's proposal. Each element's binding energies are tied to one measured line, so the functionals' agreement on their size shows little, and it's their changes between members that test them. The runs have a frozen core, and on our test molecules r²SCAN's 2p shifts of Al, Si, P and S were on average 6 to 7% larger than all-electron PySCF's, by up to 0.6 eV, and some metals' were off by as large a share or more. A small shift whose initial- and final-state parts nearly cancel can be off by a larger one. A member with unlike atoms of an element gives the sort that its note names. Unless the quantity names an element, that atom can be of another element from one member to the next, as the one that binds comes first. Outside metals each face has its own zero, its vacuum level, so a change of binding energy between faces includes that of their potentials, and spectra wouldn't show it as it stands. Members can differ in their site and coverage, and their own records have the known errors."], "members": [{"member": "bare monoclinic HfO₂(-111)", "note": "2p3/2 of Si in SiH4, bonded to 4 H, and to O of the surface; counted from free SiH4's Si bonded to 4 H; its sort is unchecked against measurements", "r²SCAN": -1.33, "HSE06": -1.26, "PBEsol": -1.42}, {"member": "bare monoclinic HfO₂(001)", "note": "2p3/2 of Si in SiH4, bonded to 4 H, and to O and Hf of the surface; counted from free SiH4's Si bonded to 4 H; its sort is unchecked against measurements", "r²SCAN": 0.18, "HSE06": 0.29, "PBEsol": 0.04}], "agreement": {"margin": 0.1, "all methods": {"on_each_member's_sign": {"agree": 1, "disagree": 0, "too_close_to_tell": 1}, "on_each_pair's_order": {"agree": 1, "disagree": 0}}, "HSE06 against r²SCAN": {"on_each_member's_sign": {"agree": 2, "disagree": 0}, "on_each_pair's_order": {"agree": 1, "disagree": 0}, "mean_difference": 0.09, "mean_absolute_difference_as_percent_of_the_mean_size": 11.9, "mean_absolute_difference_in_changes_between_members_as_percent_of_their_mean_size": 2.6}, "PBEsol against r²SCAN": {"on_each_member's_sign": {"agree": 1, "disagree": 0, "too_close_to_tell": 1}, "on_each_pair's_order": {"agree": 1, "disagree": 0}, "mean_difference": -0.115, "mean_absolute_difference_as_percent_of_the_mean_size": 15.2, "mean_absolute_difference_in_changes_between_members_as_percent_of_their_mean_size": 3.3}}}, {"quantity": "shift from the substrate's own line, of a surface atom that the species has changed, in eV", "methods_and_checks": ["Plane-wave PAW DFT in VASP 6.6.1, as the difference of total energies with and without a core hole, corrected on a surface for the hole's periodic images. Each functional takes the same structure, which r²SCAN+rVV10 in our DFT code relaxed, mostly from a learned potential's proposal. Each element's binding energies are tied to one measured line, so the functionals' agreement on their size shows little, and it's their changes between members that test them. The runs have a frozen core, and on our test molecules r²SCAN's 2p shifts of Al, Si, P and S were on average 6 to 7% larger than all-electron PySCF's, by up to 0.6 eV, and some metals' were off by as large a share or more. A small shift whose initial- and final-state parts nearly cancel can be off by a larger one. A member with unlike atoms of an element gives the sort that its note names. Unless the quantity names an element, that atom can be of another element from one member to the next, as the one that binds comes first. Outside metals each face has its own zero, its vacuum level, so a change of binding energy between faces includes that of their potentials, and spectra wouldn't show it as it stands. Members can differ in their site and coverage, and their own records have the known errors."], "members": [{"member": "bare monoclinic HfO₂(-111)", "note": "1s of surface O bonded to 2 Hf, and to Si of the species; its sort is unchecked against measurements", "r²SCAN": -0.12, "HSE06": -0.14, "PBEsol": -0.13}, {"member": "bare monoclinic HfO₂(001)", "note": "4f7/2 of surface Hf bonded to 4 O and 2 H, and to Si of the species; its sort is unchecked against measurements", "r²SCAN": -0.09, "HSE06": -0.1, "PBEsol": -0.08}], "agreement": {"margin": 0.1, "all methods": {"on_each_member's_sign": {"agree": 1, "disagree": 0, "too_close_to_tell": 1}, "on_each_pair's_order": {"agree": 0, "disagree": 0, "too_close_to_tell": 1}}, "HSE06 against r²SCAN": {"on_each_member's_sign": {"agree": 1, "disagree": 0, "too_close_to_tell": 1}, "on_each_pair's_order": {"agree": 0, "disagree": 0, "too_close_to_tell": 1}, "mean_difference": -0.015, "mean_absolute_difference_as_percent_of_the_mean_size": 14.3, "mean_absolute_difference_in_changes_between_members_as_percent_of_their_mean_size": null}, "PBEsol against r²SCAN": {"on_each_member's_sign": {"agree": 1, "disagree": 0, "too_close_to_tell": 1}, "on_each_pair's_order": {"agree": 0, "disagree": 0, "too_close_to_tell": 1}, "mean_difference": 0.0, "mean_absolute_difference_as_percent_of_the_mean_size": 9.5, "mean_absolute_difference_in_changes_between_members_as_percent_of_their_mean_size": null}}}]}